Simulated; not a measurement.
{"formula": "YRh3B", "space_group": "Pm-3m", "property": "shifts of the vibrations at Γ with pressure", "method": {"name": "harmonic modes at Γ, from force constants by displacements in r²SCAN, in cells with 2% less and more volume, with the shape and atoms relaxed, in the same magnetic order", "program": "The DFT code, with our own scripts for the modes and their slopes", "known_error": "In our only test on a metal, Sb, the slope was nearly twice the measured one, while in 14 insulators without moments, half of 62 measured slopes, all under 10 cm⁻¹ per GPa, were met within 0.4."}, "notes": ["A Grüneisen parameter is −d ln ν/d ln V, and a slope is that times the frequency over the bulk modulus, both at zero pressure and 0 K.", "In our tests, two codes' Grüneisen parameters differed by up to 0.15 for lines above 170 cm⁻¹, and mostly by up to 0.4 for those from 90 to 150, and none under 90 was compared. For a line near 90 cm⁻¹ that pressure softens fast, they were −5.9 and −4.4.", "In our tests on 20 non-magnetic metals in r²SCAN, 1.5 times the k-points along each axis changed the highest line's Grüneisen parameter by 3% or less in 18, and by 10 and 14% in the other two.", "The k-points can move a metal's low modes far: in our tests a denser mesh raised one by half in one metal, and made a large imaginary one real in another."], "caution": "Some of these results are doubtful; see the notes after them.", "values": {"highest_mode_slope_cm-1_per_GPa": 6.1, "highest_mode_gruneisen_parameter": 2.33, "least_gruneisen_parameter_of_modes_from_50_cm-1": 1.6, "modes": [{"frequency_cm-1": 111, "symmetry": "T1u", "allowed_in": "infrared", "gruneisen_parameter": 1.6, "slope_cm-1_per_GPa": 0.9, "kinetic_energy_and_motion": "Rh 77%"}, {"frequency_cm-1": 149, "symmetry": "T2u", "allowed_in": "neither Raman nor infrared", "gruneisen_parameter": 1.6, "slope_cm-1_per_GPa": 1.3, "kinetic_energy_and_motion": "Rh 100%"}, {"frequency_cm-1": 178, "symmetry": "T1u", "allowed_in": "infrared", "gruneisen_parameter": 2.22, "slope_cm-1_per_GPa": 2.0, "kinetic_energy_and_motion": "Y 66%, Rh 33%"}, {"frequency_cm-1": 510, "symmetry": "T1u", "allowed_in": "infrared", "gruneisen_parameter": 2.33, "slope_cm-1_per_GPa": 6.1, "kinetic_energy_and_motion": "B 86%; stretches Rh–B"}], "bulk_modulus_GPa": 195}, "structure": {"cell": {"a": 4.175}, "sites": [["Y", "1a", 0, 0, 0], ["Rh", "3c", 0, 0.5, 0.5], ["B", "1b", 0.5, 0.5, 0.5]], "relaxed_in": "r²SCAN", "starting_structure": "a measured one from the Crystallography Open Database"}, "ground_state": {"method": "r²SCAN", "program": "dft", "energy_above_hull_meV_per_atom": 0, "magnetic_order": "ferromagnetic", "kind_of_order_is_decided_in_this_method": false}, "notes_on_the_results": {"notes": ["If it's really a metal, free electrons largely hide the infrared lines.", "A separate calculation of its harmonic spectrum, by frozen waves, found no imaginary mode at its own wavevectors.", "The remaining notes are on the crystal's structure and ground state.", "The magnetic order is undecided, since the lowest states are too close to rank with confidence. DFT often gives a metal weak moments that the real one lacks, so this one's may not be real."]}, "run_times": {"this_property": ["r²SCAN relaxation in a fixed cell, 3 runs (5 atoms, 1,372 k-points, spin-polarised, 1 step): 6 to 8 s each on 16 vCPUs (AMD EPYC), summing to 20 s.", "r²SCAN finite-difference Γ-point phonons with their ground state, 3 runs (5 atoms, 1,372 k-points, spin-polarised): 59 to 63 s each on 16 vCPUs (AMD EPYC), summing to 3.1 min.", "Together these used 54 vCPU-minutes."]}}